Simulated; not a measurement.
{"series": "Capture at the levels of Ba_Hf–Lu_Hf in monoclinic HfO₂", "what_changes": "the charge", "about": "These values are gathered from the members' own records, and the series may have further members that aren't given here. A pair of members is compared in the methods that have both. The methods disagree on it if two put it in opposite orders, each by more than any stated margin, and it's otherwise too close to tell if one is within that margin. Signs are counted likewise. A percentage is null where the mean size is within the margin. Agreement between methods doesn't show that they're right.", "quantities": [{"quantity": "the level above the valence band, in eV", "methods_and_checks": ["DFT, in supercells of 120 to 224 sites, with the screened hybrid HSE06, r²SCAN with 1/ε∞ of exact exchange (DD-r²SCAN), the middle-range hybrid HISS and plain r²SCAN. Each has its own band edges and its own curves, along the line between the two charges' minima. A small v is a vacancy. HSE06's levels passed their lab check, missing 55 measured ones, mostly in Si, Ge and GaN, by 0.13 eV on average (10% of the gap), while HISS's and r²SCAN's failed it. HSE06's differences within a host missed by 0.14 eV, nearly their own mean size, its only three in oxides were about 0.4 eV too shallow, and no gate oxide or silicon nitride was checked."], "members": [{"member": "(0/-1)", "note": "Its own record has further notes. The search for starts, in HSE06 or r²SCAN, met a state well under its own lowest Ba_Hf–Lu_Hf(0), at this charge or another, in which the host had rearranged further or another defect had formed. That state wasn't taken as a start.", "HSE06": 0.86, "DD-r²SCAN": 1.33, "HISS": 1.34, "r²SCAN": 0.27}, {"member": "(-1/-2)", "note": "Its own record has further notes.", "HSE06": 1.9, "DD-r²SCAN": 2.22, "HISS": 2.51, "r²SCAN": 0.95}, {"member": "(-2/-3)", "note": "Its own record has further notes.", "HSE06": 1.97, "DD-r²SCAN": 2.44, "HISS": 2.48, "r²SCAN": 1.28}], "agreement": {"margin": 0.03, "all methods": {"on_each_member's_sign": {"disagree": 0}, "on_each_pair's_order": {"disagree": 0}}, "DD-r²SCAN against HSE06": {"on_each_member's_sign": {"disagree": 0}, "on_each_pair's_order": {"disagree": 0}, "mean_difference": 0.42, "mean_absolute_difference_as_percent_of_the_mean_size": 26.6, "mean_absolute_difference_in_changes_between_members_as_percent_of_their_mean_size": 13.5}, "HISS against HSE06": {"on_each_member's_sign": {"disagree": 0}, "on_each_pair's_order": {"disagree": 0}, "mean_difference": 0.533, "mean_absolute_difference_as_percent_of_the_mean_size": 33.8, "mean_absolute_difference_in_changes_between_members_as_percent_of_their_mean_size": 11.7}, "r²SCAN against HSE06": {"on_each_member's_sign": {"disagree": 0}, "on_each_pair's_order": {"disagree": 0}, "mean_difference": -0.743, "mean_absolute_difference_as_percent_of_the_mean_size": 47.1, "mean_absolute_difference_in_changes_between_members_as_percent_of_their_mean_size": 32.4}}}, {"quantity": "the mean of the two charges' relaxation energies, in eV", "methods_and_checks": ["DFT, in supercells of 120 to 224 sites, with the screened hybrid HSE06, r²SCAN with 1/ε∞ of exact exchange (DD-r²SCAN), the middle-range hybrid HISS and plain r²SCAN. Each has its own band edges and its own curves, along the line between the two charges' minima. A small v is a vacancy. These missed their lab check: 20 in HSE06, mostly in GaN, were too large by 0.17 eV on average (53% of their mean), as an offset and not a factor, though changes within a host were good to 28%."], "members": [{"member": "(0/-1)", "note": "Its own record has further notes. HSE06's, DD-r²SCAN's and r²SCAN's rest on an extended curve.", "HSE06": 1.24, "DD-r²SCAN": 1.33, "HISS": 1.4}, {"member": "(-1/-2)", "note": "Its own record has further notes. HSE06's, HISS's and r²SCAN's rest on an extended curve.", "HSE06": 3.22, "DD-r²SCAN": 3.33, "HISS": 3.77, "r²SCAN": 2.55}, {"member": "(-2/-3)", "note": "Its own record has further notes.", "HSE06": 1.33, "DD-r²SCAN": 1.38, "HISS": 1.43, "r²SCAN": 1.08}]}, {"quantity": "the classical barrier to capturing an electron, in eV, where the level is in the gap and the curves give one under 2.5", "methods_and_checks": ["DFT, in supercells of 120 to 224 sites, with the screened hybrid HSE06, r²SCAN with 1/ε∞ of exact exchange (DD-r²SCAN), the middle-range hybrid HISS and plain r²SCAN. Each has its own band edges and its own curves, along the line between the two charges' minima. A small v is a vacancy. These missed their lab check: half of 16 in HSE06 were 0.12 to 2.3 eV where the measured activation energy is under 0.09, so a high one doesn't show that the real capture is slow."], "members": [{"member": "(0/-1)", "note": "Its own record has further notes."}, {"member": "(-1/-2)", "note": "Its own record has further notes. HSE06's, HISS's and r²SCAN's rest on an extended curve.", "HSE06": 0.01, "DD-r²SCAN": 0.0, "HISS": 0.02, "r²SCAN": 0.0}, {"member": "(-2/-3)", "note": "Its own record has further notes."}]}, {"quantity": "the classical barrier to capturing a hole, in eV, where the level is in the gap and the curves give one under 2.5", "methods_and_checks": ["DFT, in supercells of 120 to 224 sites, with the screened hybrid HSE06, r²SCAN with 1/ε∞ of exact exchange (DD-r²SCAN), the middle-range hybrid HISS and plain r²SCAN. Each has its own band edges and its own curves, along the line between the two charges' minima. A small v is a vacancy. These missed their lab check: half of 16 in HSE06 were 0.12 to 2.3 eV where the measured activation energy is under 0.09, so a high one doesn't show that the real capture is slow."], "members": [{"member": "(0/-1)", "note": "Its own record has further notes. HSE06's, DD-r²SCAN's and r²SCAN's rest on an extended curve.", "HSE06": 0.01, "DD-r²SCAN": 0.0, "HISS": 0.0, "r²SCAN": 0.07}, {"member": "(-1/-2)", "note": "Its own record has further notes.", "HSE06": 0.04, "DD-r²SCAN": 0.01, "HISS": 0.03, "r²SCAN": 0.07}, {"member": "(-2/-3)", "note": "Its own record has further notes. HSE06's, DD-r²SCAN's, HISS's and r²SCAN's rest on an extended curve.", "r²SCAN": 0.09}]}]}